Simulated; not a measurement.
{"formula": "Sr3Au2Al9", "space_group": "Immm", "property": "Mössbauer parameters", "of": {"nucleus": "197Au"}, "method": {"name": "r²SCAN", "program": "dft", "known_error": "Those of linear gold(I) were 11 to 38% too small, and those of square-planar gold(III) up to 1.9 mm/s off, most of all where the measured one is near zero."}, "notes": ["Spin–orbit coupling is left out, which can move the gradients at and beside Au. In our tests it moved some heavy elements' by next to nothing, and Bi's in Bi₂Se₃ by over half.", "Where the asymmetry is near 1, the signs and Vzz's axis say little.", "The line was fitted to shifts from −1.47 to +2.45 mm/s, so one outside that range may be further off."], "values": {"sites": {"Au": {"isomer_shift_mm_per_s": null, "quadrupole_splitting_mm_per_s": 0.99, "Vzz_1e21_V_per_m2": 8.41, "asymmetry": 0.83, "Vzz_axis": "along b"}}}, "structure": {"cell": {"a": 4.475, "b": 10.411, "c": 12.872}, "sites": [["Sr", "2a", 0, 0, 0], ["Sr", "4i", 0, 0, 0.3121], ["Au", "4h", 0, 0.2252, 0.5], ["Al", "2d", 0.5, 0, 0.5], ["Al", "8l", 0, 0.2806, 0.1255], ["Al", "8l", 0, 0.3641, 0.3321]], "relaxed_in": "r²SCAN", "starting_structure": "a calculated one from the Alexandria database"}, "ground_state": {"method": "r²SCAN", "program": "dft", "energy_above_hull_meV_per_atom": 104, "magnetic_order": "none"}, "notes_on_the_results": {"notes": ["The parameters are for atoms at rest. Velocities are for the γ ray of 77.3 keV. The splitting has the sign of eQVzz, for the ground level's tabulated quadrupole moment Q of +547 mb (Stone, IAEA, INDC(NDS)-0833, 2021).", "At Au the isomer shift comes out as +3.57 mm/s.", "By Löwdin's projections in the DFT code, Au's d orbitals hold 9.55 electrons, and dxy + dx²−y² − (dxz + dyz)/2 − dz² is −0.07, with z along the axis of Vzz. These counts move charge from anions to cations, so they compare only between sites with like neighbours, and to about 0.03 electron. A positive imbalance makes Vzz more positive, but uneven p orbitals, which aren't counted, often outweigh it.", "The isomer shift is against a source in Pt, from the density at the nucleus by a straight line that is fitted to the measured shifts of 12 sites. It misses those by nearly a fifth of their range, so the shift isn't given as a value."]}, "run_times": {"this_property": ["r²SCAN single point with electric field gradients (14 atoms, 648 k-points): 52 s on 4 vCPUs (Intel Xeon).", "r²SCAN single point with electric field gradients on a coarser k-mesh as a check (14 atoms, 288 k-points): 81 s on 4 vCPUs (Intel Xeon).", "r²SCAN single point (14 atoms, 288 k-points): 9 s on 16 vCPUs (Intel Xeon).", "Together these used 11 vCPU-minutes."]}}